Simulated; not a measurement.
{"formula": "CuSnSbS4", "space_group": "Imma", "property": "surface energy and work function", "of": {"face": "(0 1 1)", "termination": "half a plane of Sn, with Cu at 0.74 Å beneath it as cut"}, "method": {"name": "r²SCAN on a slab", "program": "dft", "known_error": "In our r²SCAN tests, work functions were 0.2 eV too low on average and up to 0.7 (37 faces of 16 crystals), and five elements' mean surface energies within 21% of measurement; compounds' are untested."}, "notes": ["The surface stress is rough: in our test on one face of a metal, it went from 0.8 to 1.9 N/m with the mesh and the thickness.", "The cut leaves half of one plane on each side, and a face that ends in a whole plane can have very different values.", "The cut breaks 6.1 Sn–S (2.59 to 2.64 Å) and 4.1 Cu–S (2.29 Å) bonds per nm², for the two new faces together.", "The slab is bare and stoichiometric. A learned potential (PET-OMat) chose its cut and starting positions, from which r²SCAN relaxed it. A reconstruction may have been missed, and no other thickness was tried.", "The values leave out spin–orbit coupling.", "The remaining notes are on the crystal's structure and ground state.", "r²SCAN puts Cu's and Ag's filled d levels too high, so such a compound's gap is typically 0.6 to 1.1 eV too narrow, and can close."], "caution": "Some of these results are doubtful; see the notes after them.", "structure": {"cell": {"a": 7.512, "b": 7.683, "c": 10.589}, "sites": [["Cu", "4e", 0, 0.25, 0.6316], ["Sn", "4a", 0, 0, 0], ["Sb", "4c", 0.25, 0.25, 0.25], ["S", "8h", 0, 0.0059, 0.7557], ["S", "8i", 0.2415, 0.25, 0.9916]], "relaxed_in": "r²SCAN", "starting_structure": "a calculated one from the Alexandria database", "slab": {"atoms": 56, "thickness_A": 12.4, "surface_cell": {"a": 7.54, "b": 13.03, "gamma": 89.7}}}, "values": {"surface_energy_J_per_m2": 0.19, "work_function_eV": 4.83, "tensile_surface_stress_averaged_over_directions_N_per_m": 0.3, "outer_atoms_move_out_from_slab_middle_A": {"Sn": -0.03}}, "ground_state": {"method": "r²SCAN", "program": "dft", "energy_above_hull_meV_per_atom": 64, "magnetic_order": "none"}, "notes_on_the_results": {"notes": ["Relaxing moves Cu atoms by up to 1.1 Å, so the values are of a face that has rearranged, and may no longer end as it was cut.", "The atoms of so soft a crystal can stay where the learned potential left them, with forces under the limit, so the outer atoms' moves are unsure.", "Another cut of this face gives 0.2 J/m², as the mean of its two sides."]}, "run_times": {"this_property": ["The learned potential PET-OMat, first guess at the structure, which DFT may not use (14 atoms): 11 s on 4 vCPUs (Intel Xeon).", "The learned potential PET-OMat, screening and relaxations of candidate slabs, 3 runs (at most 112 atoms): from 73 s (1 face) to 6.7 min (12 faces) on 16 vCPUs (AMD EPYC), summing to 9.2 min.", "r²SCAN relaxation in a fixed cell, 5 runs (cell with vacuum): from 34 s (28 atoms, 25 k-points, 5 steps) to 3.5 min (56 atoms, 15 k-points, 10 steps) on 16 vCPUs (AMD EPYC), summing to 7.9 min.", "r²SCAN single point, 10 runs: from 36 s (14 atoms, 832 k-points) to 2.2 min (56 atoms, 40 k-points, cell with vacuum) on 16 vCPUs (AMD EPYC), summing to 15 min.", "r²SCAN single point with band energies, 2 runs (cell with vacuum): 55 s (28 atoms, 64 k-points, bands at 20 k-points) and 3.7 min (56 atoms, 32 k-points, bands at 17 k-points) on 16 vCPUs (AMD EPYC).", "Together these used 9.9 vCPU-hours.", "These runs were for 5 cuts of its faces together."]}}